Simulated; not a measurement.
{"formula": "C6H12CaO14P2", "space_group": "P-1", "property": "spin–orbit splittings at the band edges", "method": {"name": "r²SCAN with spin–orbit coupling", "program": "dft", "known_error": "In our tests on 11 semiconductors with no atom heavier than tellurium, r²SCAN's split-off energies were typically 5% under the measured ones (in Carrier and Wei, arXiv:cond-mat/0403409), while its gaps are usually too narrow, and its spin splittings have had only one test against measurement (Sakano et al., arXiv:1205.3005)."}, "notes": ["The bands, and so the gap, were made self-consistent with spin–orbit coupling, with no atom moved.", "The crystal has an inversion, which with time reversal keeps every level twofold, so no band's spins are split.", "Coordinates of k are in the reciprocal axes of the conventional cell.", "The remaining notes are on the crystal's structure and ground state.", "The gap in r²SCAN+rVV10 is typically 20 to 30% too narrow, by our tests."], "structure": {"cell": {"a": 5.369, "b": 5.566, "c": 11.431, "alpha": 82.79, "beta": 86.62, "gamma": 85.11}, "sites": [["Ca", "1a", 0, 0, 0], ["H", "2i", 0.0229, 0.0551, 0.6044], ["H", "2i", 0.2432, 0.0128, 0.2893], ["H", "2i", 0.2581, 0.185, 0.7655], ["H", "2i", 0.4061, 0.802, 0.8154], ["H", "2i", 0.4495, 0.1596, 0.866], ["H", "2i", 0.4918, 0.7077, 0.4874], ["C", "2i", 0.0042, 0.6893, 0.6681], ["C", "2i", 0.0787, 0.077, 0.339], ["C", "2i", 0.2285, 0.6035, 0.5985], ["P", "2i", 0.2791, 0.4672, 0.1462], ["O", "2i", 0.0987, 0.5001, 0.2642], ["O", "2i", 0.1769, 0.2907, 0.0784], ["O", "2i", 0.2978, 0.7259, 0.0924], ["O", "2i", 0.2903, 0.3841, 0.5988], ["O", "2i", 0.3079, 0.0821, 0.837], ["O", "2i", 0.3481, 0.776, 0.5378], ["O", "2i", 0.4587, 0.6294, 0.8049]], "relaxed_in": "r²SCAN+rVV10", "starting_structure": "a measured one from the Crystallography Open Database"}, "values": {"r²SCAN_gap_without_the_coupling_eV": 3.73, "r²SCAN_gap_with_the_coupling_eV": 3.74, "valence_top_at": "near k = (−0.13, 0.37, 0.5)", "conduction_bottom_at": "zone-boundary point k = (0.5, 0, 0)", "valence_spin_splitting_meV": 0, "valence_spin_splitting_coefficient_α_eV_Å": 0, "conduction_spin_splitting_meV": 0, "conduction_spin_splitting_coefficient_α_eV_Å": 0}, "ground_state": {"method": "r²SCAN+rVV10", "program": "dft", "energy_above_hull_meV_per_atom": 133, "magnetic_order": "none"}, "notes_on_the_results": {"notes": ["Without the coupling, neither edge is a threefold level that lies clear of the other bands, so no split-off energy is given.", "The remaining notes are on the crystal's structure and ground state.", "Its volume ends 7% smaller than in the measured structure from which it began. The calculation leaves out thermal and zero-point expansion."]}, "run_times": {"this_property": ["r²SCAN single point, 2 runs (35 atoms): 6 s (32 k-points) and 16 s (128 k-points) on 16 vCPUs (AMD EPYC).", "r²SCAN single point with band energies, 2 runs (35 atoms, 32 k-points): 11 s (bands at 44 k-points) and 21 s (bands at 134 k-points) on 16 vCPUs (AMD EPYC).", "r²SCAN+SOC single point with band energies (35 atoms, 32 k-points, with a search for the band edges over many further k-points): 26 s on 16 vCPUs (AMD EPYC).", "Together these used 21 vCPU-minutes."]}}